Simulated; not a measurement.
{"formula": "SrHI3O9", "space_group": "P2_1/c", "property": "the band gap as a Kohn–Sham gap plus an explicit derivative discontinuity", "method": {"name": "the GLLB-SC potential, starting from the crystal as relaxed in r²SCAN", "program": "GPAW 26.7.0", "run_in": "GLLB-SC", "in_general": "Kuisma and colleagues' potential (2010) models exact exchange, and jumps when an electron is added. It runs self-consistently on the ground state's structure, in any antiferromagnetic order, without spin–orbit coupling. Against measured gaps (Tran and Blaha's list, 2017), at measured cells, ours err by 0.35 eV without bias for 29 common s–p semiconductors. They average 0.8 eV too high for 19 wide-gap insulators, and 0.9 too low for four copper(I) compounds. GPAW gives the levels and the discontinuity, and our own scripts find the band edges. Any check in JDFTx uses pseudopotentials from an atomic solver of our own, since it can't read GPAW's files."}, "values": {"band_gap_in_GLLB-SC_in_eV": 5.36, "excess_of_the_least_direct_gap_over_the_band_gap_in_GLLB-SC_in_eV": 0.02}, "structure": {"cell": {"a": 7.085, "b": 16.1, "c": 7.385, "beta": 93.13}, "sites": [["Sr", "4e", 0.2401, 0.0437, 0.376], ["H", "4e", 0.0545, 0.63, 0.8138], ["I", "4e", 0.1515, 0.2307, 0.0324], ["I", "4e", 0.2667, 0.5256, 0.3772], ["I", "4e", 0.3814, 0.6859, 0.8641], ["O", "4e", 0.1147, 0.5144, 0.1736], ["O", "4e", 0.1401, 0.1849, 0.259], ["O", "4e", 0.1528, 0.1628, 0.6152], ["O", "4e", 0.1764, 0.0547, 0.0191], ["O", "4e", 0.1785, 0.6114, 0.769], ["O", "4e", 0.2198, 0.7455, 0.4695], ["O", "4e", 0.4094, 0.2213, 0.0129], ["O", "4e", 0.4459, 0.615, 0.0454], ["O", "4e", 0.478, 0.0245, 0.8011]], "relaxed_in": "r²SCAN", "starting_structure": "a calculated one from the Open Quantum Materials Database"}, "notes_on_the_results": {"notes": ["Band gap in GLLB-SC, by GPAW, on the structure that r²SCAN gave: 5.36 eV, indirect, from Γ to the zone-boundary point k = (0.5, 0, 0). The least direct gap is 5.38 eV, at the zone-boundary point k = (0.5, 0, 0). Here k is in the reciprocal axes of the conventional cell.", "The Kohn–Sham levels lie 3.97 eV apart, and the derivative discontinuity raises the empty ones by 1.39 eV.", "Band gap in r²SCAN itself, by our DFT code in the ground state: 3.70 eV, direct, at the zone-boundary point k = (0.5, 0, 0)."]}, "run_times": {"this_calculation": ["GPAW, GLLB-SC ground state and band-edge search (56 atoms, 12 k-points): 3.5 h on 16 vCPUs (Intel Xeon)."]}}